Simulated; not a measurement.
{"formula": "Rb3Cu2InF9", "space_group": "C2/m", "property": "electric field gradients and quadrupole couplings", "method": {"name": "r²SCAN+U (U = 3 eV on Cu)", "program": "dft", "known_error": "In our tests on 74 crystals, none a known magnet or with a U, 83 quadrupole couplings lay typically 10% from the measured ones, but small ones can be far off, and in four salts with nearly degenerate d orbitals Fe's Mössbauer splittings were mostly 1.6 to 3 times too large."}, "notes": ["The gradients are for atoms at rest. Vzz is the tensor's principal value of largest size. A coupling is the size of eQVzz/h, for the isotope's tabulated quadrupole moment Q (Stone, IAEA, INDC(NDS)-0833, 2021). A site's number counts its element's sites in the structure's order.", "Spin–orbit coupling is left out, which can move the gradients at and beside In. In our tests it moved some heavy elements' by next to nothing, and Bi's in Bi₂Se₃ by over half.", "The gradients are those of the magnetic state, whose order, uneven filling of the orbitals or slight distortion can give a site a gradient or an asymmetry that the structure's symmetry forbids. Where it makes a site's atoms differ, the largest is given. An NQR line leaves out the hyperfine field of that order, which would split it.", "The remaining notes are on the crystal's structure and ground state.", "r²SCAN+U can choose the wrong magnetic order, or give one to a crystal that really has none.", "With a U, an order of the d orbitals can distort a crystal far more than it really does."], "caution": "The crystal's structure or ground state is in some doubt; see the notes after the results.", "structure": {"cell": {"a": 10.157, "b": 6.064, "c": 7.361, "beta": 92.72}, "sites": [["Rb", "2a", 0, 0, 0], ["Rb", "4i", 0.332, 0, 0.3149], ["Cu", "4i", 0.3342, 0, 0.8473], ["In", "2c", 0, 0, 0.5], ["F", "2b", 0, 0.5, 0], ["F", "4e", 0.25, 0.25, 0], ["F", "4i", 0.1737, 0, 0.6652], ["F", "8j", 0.0784, 0.2433, 0.3385]], "relaxed_in": "r²SCAN+U (U = 3 eV on Cu)", "starting_structure": "a calculated one from the Alexandria database"}, "values": {"sites": {"Rb1": {"Vzz_1e21_V_per_m2": 2.83, "asymmetry": 0.24, "isotope": "87Rb", "quadrupole_coupling_size_MHz": 9.13, "highest_NQR_line_MHz": 4.61}, "Rb2": {"Vzz_1e21_V_per_m2": -1.14, "asymmetry": 0.05, "isotope": "87Rb", "quadrupole_coupling_size_MHz": 3.69, "highest_NQR_line_MHz": 1.85}, "Cu": {"Vzz_1e21_V_per_m2": 13.5, "asymmetry": 0.01, "Vzz_axis": "towards a neighbouring F", "isotope": "63Cu", "quadrupole_coupling_size_MHz": 71.6, "highest_NQR_line_MHz": 35.8}, "In": {"Vzz_1e21_V_per_m2": 2.8, "asymmetry": 0.21, "isotope": "115In", "quadrupole_coupling_size_MHz": 52.3, "highest_NQR_line_MHz": 8.69}, "F1": {"Vzz_1e21_V_per_m2": 13.4, "asymmetry": 0.01}, "F2": {"Vzz_1e21_V_per_m2": 8.7, "asymmetry": 0.03}, "F3": {"Vzz_1e21_V_per_m2": 11.1, "asymmetry": 0.01}, "F4": {"Vzz_1e21_V_per_m2": 9.72, "asymmetry": 0.01}}}, "ground_state": {"method": "r²SCAN+U", "program": "dft", "energy_above_hull_meV_per_atom": 39, "magnetic_order": "ferromagnetic", "kind_of_order_is_decided_in_this_method": false}, "notes_on_the_results": {"notes": ["By Löwdin's projections, Cu's d orbitals hold 9.55 electrons, and dxy + dx²−y² − (dxz + dyz)/2 − dz² is +0.41, with z along the axis of Vzz. These counts move charge from anions to cations, so they compare only between sites with like neighbours, and to about 0.03 electron. A positive imbalance makes Vzz more positive, but uneven p orbitals, which aren't counted, often outweigh it.", "At Rb1, Rb2, In, F1, F2, F3 and F4, a coarser mesh of k-points may change the gradient by up to a quarter, or by 0.04 × 10²¹ V/m² where it is small.", "The remaining notes are on the crystal's structure and ground state.", "The crystal's relaxation began in space group P-3m1 with 15 atoms in the primitive cell, and didn't keep that symmetry.", "The lowest calculated mixture of competing phases rests on the fitted energy of Cu, with which that metal's compounds are usually off by 0.1 eV for each of its atoms, and seldom by over 0.3. Alloys and other metal-rich compounds of Cu are left out in r²SCAN+U, and one of them might lower the mixture.", "The magnetic order is undecided, since the lowest states are too close to rank with confidence.", "The electrons with a U may settle in several states, and this is the lowest that a search found in this cell.", "The crystal comes out as a metal with its U, which suits insulators: a U favours moments, and an order of charges or orbitals that would open a gap can be missed."]}, "run_times": {"this_property": ["r²SCAN+U single point with electric field gradients, 2 runs (15 atoms, spin-polarised): 33 s (384 k-points) and 2.2 min (847 k-points) on 16 vCPUs (Intel Xeon).", "r²SCAN+U single point (15 atoms, 384 k-points, spin-polarised): 2.1 min on 16 vCPUs (Intel Xeon).", "Together these used 78 vCPU-minutes."]}}